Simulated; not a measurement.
{"formula": "C14H15FN2O2S", "space_group": "P-1", "property": "electric field gradients and quadrupole couplings", "method": {"name": "r²SCAN+rVV10", "program": "dft", "known_error": "In our tests on 74 crystals, 83 quadrupole couplings of various elements lay typically 10% from the measured ones, and within 25% four times in five, though small ones can be far off."}, "notes": ["The gradients are for atoms at rest. Vzz is the tensor's principal value of largest size. A coupling is the size of eQVzz/h, for the isotope's tabulated quadrupole moment Q (Stone, IAEA, INDC(NDS)-0833, 2021). A site's number counts its element's sites in the structure's order.", "Our tests had no ²H, and no ¹⁴N in a molecule. Where water or a CH₃, NH₃ or NH₄ group turns, a measured coupling is an average, and can be far smaller.", "The remaining notes are on the crystal's structure and ground state.", "In a crystal of molecules, the gap in r²SCAN+rVV10 was typically 35 to 45% narrower than by G₀W₀ in our tests."], "caution": "Some of these results are doubtful; see the notes after them.", "values": {"sites": {"C1": {"Vzz_1e21_V_per_m2": 0.57, "asymmetry": 0.5}, "C2": {"Vzz_1e21_V_per_m2": 0.7, "asymmetry": 0.4}, "C3": {"Vzz_1e21_V_per_m2": -3.21, "asymmetry": 0.87}, "C4": {"Vzz_1e21_V_per_m2": 2.92, "asymmetry": 0.56}, "C5": {"Vzz_1e21_V_per_m2": 4.97, "asymmetry": 0.11}, "C6": {"Vzz_1e21_V_per_m2": 2.54, "asymmetry": 0.6}, "C7": {"Vzz_1e21_V_per_m2": -3.26, "asymmetry": 0.62}, "C8": {"Vzz_1e21_V_per_m2": 2.96, "asymmetry": 0.06}, "C9": {"Vzz_1e21_V_per_m2": 2.26, "asymmetry": 0.45}, "C10": {"Vzz_1e21_V_per_m2": 2.26, "asymmetry": 0.16}, "C11": {"Vzz_1e21_V_per_m2": 1.31, "asymmetry": 0.8}, "C12": {"Vzz_1e21_V_per_m2": 3.04, "asymmetry": 0.05}, "C13": {"Vzz_1e21_V_per_m2": -4.49, "asymmetry": 0.81}, "C14": {"Vzz_1e21_V_per_m2": 2.14, "asymmetry": 0.27}, "H1": {"Vzz_1e21_V_per_m2": 2.79, "asymmetry": 0.03, "isotope": "2H", "quadrupole_coupling_size_MHz": 0.193, "highest_NQR_line_MHz": 0.146}, "H2": {"Vzz_1e21_V_per_m2": 2.93, "asymmetry": 0.21, "isotope": "2H", "quadrupole_coupling_size_MHz": 0.202, "highest_NQR_line_MHz": 0.162}, "H3": {"Vzz_1e21_V_per_m2": 2.86, "asymmetry": 0.06, "isotope": "2H", "quadrupole_coupling_size_MHz": 0.198, "highest_NQR_line_MHz": 0.151}, "H4": {"Vzz_1e21_V_per_m2": 2.8, "asymmetry": 0.03, "isotope": "2H", "quadrupole_coupling_size_MHz": 0.194, "highest_NQR_line_MHz": 0.147}, "H5": {"Vzz_1e21_V_per_m2": 2.76, "asymmetry": 0.03, "isotope": "2H", "quadrupole_coupling_size_MHz": 0.191, "highest_NQR_line_MHz": 0.145}, "H6": {"Vzz_1e21_V_per_m2": 2.65, "asymmetry": 0.08, "isotope": "2H", "quadrupole_coupling_size_MHz": 0.183, "highest_NQR_line_MHz": 0.141}, "H7": {"Vzz_1e21_V_per_m2": 2.89, "asymmetry": 0.07, "isotope": "2H", "quadrupole_coupling_size_MHz": 0.2, "highest_NQR_line_MHz": 0.153}, "H8": {"Vzz_1e21_V_per_m2": 2.56, "asymmetry": 0.04, "isotope": "2H", "quadrupole_coupling_size_MHz": 0.177, "highest_NQR_line_MHz": 0.134}, "H9": {"Vzz_1e21_V_per_m2": 2.85, "asymmetry": 0.05, "isotope": "2H", "quadrupole_coupling_size_MHz": 0.197, "highest_NQR_line_MHz": 0.15}, "H10": {"Vzz_1e21_V_per_m2": 2.73, "asymmetry": 0.07, "isotope": "2H", "quadrupole_coupling_size_MHz": 0.188, "highest_NQR_line_MHz": 0.145}, "H11": {"Vzz_1e21_V_per_m2": 2.81, "asymmetry": 0.04, "isotope": "2H", "quadrupole_coupling_size_MHz": 0.194, "highest_NQR_line_MHz": 0.148}, "H12": {"Vzz_1e21_V_per_m2": 3.16, "asymmetry": 0.19, "isotope": "2H", "quadrupole_coupling_size_MHz": 0.218, "highest_NQR_line_MHz": 0.174}, "H13": {"Vzz_1e21_V_per_m2": 2.92, "asymmetry": 0.06, "isotope": "2H", "quadrupole_coupling_size_MHz": 0.202, "highest_NQR_line_MHz": 0.155}, "H14": {"Vzz_1e21_V_per_m2": 2.84, "asymmetry": 0.08, "isotope": "2H", "quadrupole_coupling_size_MHz": 0.197, "highest_NQR_line_MHz": 0.151}, "H15": {"Vzz_1e21_V_per_m2": 2.71, "asymmetry": 0.06, "isotope": "2H", "quadrupole_coupling_size_MHz": 0.187, "highest_NQR_line_MHz": 0.143}, "O1": {"Vzz_1e21_V_per_m2": 15.6, "asymmetry": 0.35, "isotope": "17O", "quadrupole_coupling_size_MHz": 9.63, "highest_NQR_line_MHz": 2.82}, "O2": {"Vzz_1e21_V_per_m2": -14.4, "asymmetry": 0.21, "isotope": "17O", "quadrupole_coupling_size_MHz": 8.89, "highest_NQR_line_MHz": 2.64}, "N1": {"Vzz_1e21_V_per_m2": -7.43, "asymmetry": 0.41, "Vzz_axis": "at 84° to the line to its nearest atom, an H", "isotope": "14N", "quadrupole_coupling_size_MHz": 3.67, "highest_NQR_line_MHz": 3.13}, "N2": {"Vzz_1e21_V_per_m2": -6.97, "asymmetry": 0.37, "Vzz_axis": "at 84° to the line to its nearest atom, an H", "isotope": "14N", "quadrupole_coupling_size_MHz": 3.44, "highest_NQR_line_MHz": 2.9}, "S": {"Vzz_1e21_V_per_m2": 21.0, "asymmetry": 0.55, "isotope": "33S", "quadrupole_coupling_size_MHz": 35.3, "highest_NQR_line_MHz": 18.5}, "F": {"Vzz_1e21_V_per_m2": 27.1, "asymmetry": 0.17}}}, "structure": {"cell": {"a": 7.214, "b": 9.26, "c": 11.159, "alpha": 69.22, "beta": 87.68, "gamma": 69.77}, "sites": [["C", "2i", 0.0163, 0.371, 0.1618], ["C", "2i", 0.0227, 0.7378, 0.3606], ["C", "2i", 0.128, 0.469, 0.1776], ["C", "2i", 0.1401, 0.2109, 0.1478], ["C", "2i", 0.1401, 0.6638, 0.2686], ["C", "2i", 0.175, 0.8146, 0.9003], ["C", "2i", 0.1825, 0.5907, 0.8339], ["C", "2i", 0.1829, 0.0876, 0.394], ["C", "2i", 0.2397, 0.0747, 0.2763], ["C", "2i", 0.275, 0.9612, 0.5096], ["C", "2i", 0.3288, 0.4435, 0.8143], ["C", "2i", 0.3907, 0.9315, 0.2755], ["C", "2i", 0.4247, 0.8229, 0.5044], ["C", "2i", 0.4848, 0.8044, 0.3898], ["H", "2i", 0.0198, 0.6411, 0.4514], ["H", "2i", 0.0874, 0.0738, 0.042], ["H", "2i", 0.0663, 0.1981, 0.3962], ["H", "2i", 0.0899, 0.8164, 0.3811], ["H", "2i", 0.1293, 0.1869, 0.6815], ["H", "2i", 0.1432, 0.758, 0.1763], ["H", "2i", 0.2343, 0.9699, 0.602], ["H", "2i", 0.2579, 0.2296, 0.0859], ["H", "2i", 0.2771, 0.3401, 0.8431], ["H", "2i", 0.2925, 0.5859, 0.3078], ["H", "2i", 0.3518, 0.4757, 0.712], ["H", "2i", 0.4181, 0.6638, 0.8496], ["H", "2i", 0.3954, 0.3061, 0.6087], ["H", "2i", 0.4353, 0.9191, 0.1847], ["H", "2i", 0.4711, 0.4072, 0.8672], ["O", "2i", 0.0408, 0.5623, 0.2467], ["O", "2i", 0.2892, 0.4621, 0.1361], ["N", "2i", 0.016, 0.1583, 0.0836], ["N", "2i", 0.2681, 0.6962, 0.8503], ["S", "2i", 0.3029, 0.9143, 0.9417], ["F", "2i", 0.4817, 0.2994, 0.3842]], "relaxed_in": "r²SCAN+rVV10", "starting_structure": "a measured one from the Crystallography Open Database"}, "ground_state": {"method": "r²SCAN+rVV10", "program": "dft", "energy_above_hull_meV_per_atom": 204, "magnetic_order": "none"}, "notes_on_the_results": {"notes": ["By Löwdin's projections, N1's p orbital along the axis of Vzz holds 1.58 electrons, and the two across it 1.23 each on average; N2's p orbital along the axis of Vzz holds 1.57 electrons, and the two across it 1.23 each on average. These counts move charge from anions to cations, so they compare only between sites with like neighbours, and to about 0.03 electron. In our tests such counts followed large changes of a gradient, but not always those of about 10%.", "Where the asymmetry is near 1, Vzz's sign and axis say little.", "The remaining notes are on the crystal's structure and ground state.", "Its volume ends 7% smaller than in the measured structure from which it began. The calculation leaves out thermal and zero-point expansion."]}, "run_times": {"this_property": ["r²SCAN+rVV10 single point with electric field gradients (70 atoms, 60 k-points): 22 s on 16 vCPUs (AMD EPYC).", "r²SCAN+rVV10 single point (70 atoms, 60 k-points): 50 s on 16 vCPUs (Intel Xeon).", "Together these used 19 vCPU-minutes."]}}